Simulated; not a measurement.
{"formula": "C11H15CuN3O5", "space_group": "P-1", "property": "magnetic ground state among collinear orders", "method": {"name": "r²SCAN+rVV10", "program": "dft", "known_error": "On insulators without a U in our tests, it told rightly whether a magnet has a net moment or is an antiferromagnet in 124 of 135, missed measured ordered moments by 0.4 μB on average, and gave an order to 9 of 22 that really have none. Its competing phases and elements may have used any of our builds. Put on one zero, their energies agreed within 0.13 meV per atom in nine of ten, but about one magnetic run in fifty ended in another state."}, "notes": ["The moments are spins alone, and a site's is that within a sphere whose radius is about 0.4 of its atom's shortest bond.", "A label such as N3 counts that element's sites, in the structure's order.", "r²SCAN binds monovalent Cu in oxides too weakly against divalent Cu and the metal, by about 0.1 eV for each Cu atom in our test against measurement. So it makes Cu₂O unstable against CuO and Cu, though the real one is stable.", "Without a U, the gap in r²SCAN+rVV10 of a compound with moments on an open d shell can be several times too narrow."], "caution": "Some of these results are doubtful; see the notes after them.", "structure": {"cell": {"a": 7.34, "b": 8.38, "c": 10.66, "alpha": 91.72, "beta": 99.55, "gamma": 105.69}, "sites": [["N", "2i", 0.1473, 0.0433, 0.3749], ["N", "2i", 0.1818, 0.3025, 0.2979], ["N", "2i", 0.3135, 0.5724, 0.8421], ["H", "2i", 0.0444, 0.1687, 0.05], ["H", "2i", 0.07, 0.8797, 0.0909], ["H", "2i", 0.094, 0.9185, 0.3536], ["H", "2i", 0.1374, 0.095, 0.4597], ["H", "2i", 0.1827, 0.3479, 0.3875], ["H", "2i", 0.1807, 0.3745, 0.2227], ["H", "2i", 0.1696, 0.6996, 0.6156], ["H", "2i", 0.239, 0.9437, 0.7497], ["H", "2i", 0.2785, 0.6593, 0.3087], ["H", "2i", 0.2951, 0.0499, 0.9752], ["H", "2i", 0.315, 0.6259, 0.5245], ["H", "2i", 0.4249, 0.7794, 0.6516], ["H", "2i", 0.4523, 0.4988, 0.7044], ["H", "2i", 0.4584, 0.0906, 0.6075], ["H", "2i", 0.4448, 0.2292, 0.142], ["Cu", "2i", 0.1327, 0.4116, 0.9145], ["C", "2i", 0.1574, 0.3711, 0.6622], ["C", "2i", 0.1533, 0.1382, 0.2753], ["C", "2i", 0.3177, 0.5302, 0.7083], ["C", "2i", 0.3054, 0.6683, 0.6203], ["C", "2i", 0.3443, 0.6539, 0.1205], ["C", "2i", 0.3547, 0.0541, 0.7856], ["C", "2i", 0.376, 0.7208, 0.2479], ["C", "2i", 0.3848, 0.1145, 0.911], ["C", "2i", 0.4463, 0.6946, 0.9064], ["C", "2i", 0.4663, 0.7416, 0.0391], ["C", "2i", 0.4775, 0.1373, 0.7064], ["O", "2i", 0.0243, 0.787, 0.0237], ["O", "2i", 0.0526, 0.3051, 0.7422], ["O", "2i", 0.1346, 0.3104, 0.5514], ["O", "2i", 0.1386, 0.0759, 0.1634], ["O", "2i", 0.2062, 0.5154, 0.0844]], "relaxed_in": "r²SCAN+rVV10", "starting_structure": "a measured one from the Crystallography Open Database"}, "values": {"magnetic_order": "ferromagnetic", "kind_of_order_is_decided_in_this_method": false, "net_moment_μB_per_formula_unit": 1.0, "magnetisation_T": 0.038, "site_moments_μB": {"N3": 0.06, "Cu": 0.66, "O2": 0.06, "O5": 0.07}, "list_of_orders": [{"order": "spins opposed in none of the Cu–Cu pairs at 3.45 Å, none at 5.18 Å, all at 7.03 Å and all at 8.98 Å", "energy_meV_per_magnetic_atom": -0.1}, {"order": "spins opposed in all of the Cu–Cu pairs at 3.45 Å, none at 5.18 Å, all at 7.03 Å and none at 8.98 Å", "energy_meV_per_magnetic_atom": -0.1}, {"order": "spins opposed in none of the Cu–Cu pairs at 3.45 Å, all at 5.18 Å, none at 7.03 Å and all at 8.98 Å", "energy_meV_per_magnetic_atom": -0.1}, {"order": "spins opposed in none of the Cu–Cu pairs at 3.45 Å, all at 5.18 Å, all at 7.03 Å and all at 8.98 Å", "energy_meV_per_magnetic_atom": -0.1}, {"order": "parallel spins", "energy_meV_per_magnetic_atom": 0}]}, "ground_state": {"method": "r²SCAN+rVV10", "program": "dft", "energy_above_hull_meV_per_atom": 148}, "notes_on_the_results": {"notes": ["By their coarse meshes of k-points, the list's energies can be several meV off.", "The lowest orders that were compared lie within 1 meV per magnetic atom of each other, so in this method the crystal would order only below about 10 K, if at all, unless other pairs of spins couple more strongly.", "Its volume ends 6% smaller than in the measured structure from which it began. The calculation leaves out thermal and zero-point expansion.", "The magnetic order is undecided, since the lowest states are too close to rank with confidence. One of them has opposed spins and no net moment, and the values are for another.", "This is the lowest state found from 17 collinear starts. The list's distances and energies, per Cu, are from rougher runs with fewer k-points, on the structure relaxed from parallel spins. The differences below zero are too small for those runs to tell, and the lowest had no final run. The list leaves out further states, from 0.0 up."]}}